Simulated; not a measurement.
{"material": "amorphous AlLuO₃ on GaSb", "family": "amorphous insulators on silicon, germanium and other cubic channels", "design": {"channel": "GaSb", "host": "Al", "guest": "Lu", "share": 0.5, "nitrogen": 0}, "what": "one cell of amorphous AlLuO₃", "formula": "Al22Lu22O66", "method": "Quenched from the melt with the learned potential PET-MAD, which also gave the vibrations, and relaxed with its cell in r²SCAN (our DFT code). The gap with vibrations is from one snapshot, so its difference from the gap at rest is noisy. A gap is at Γ. It passes over one filled level for every 20 anions, and up to as many empty ones that are spread over fewer than ten atoms. The optical permittivity is from r²SCAN in VASP.", "check_against_measurements": {"summary": "This method failed its check, against internal photoemission from one group on 12 channels and photoemission from seven groups on silicon. Between channels, a change in the insulator's conduction edge over the channel's valence edge was 0.68 eV off (root mean square), where 0.5 was allowed and predicting no change gives 0.70. A change of insulator was 0.69 eV off for electrons, against 0.64, and 0.87 for holes, against 0.92. Without silica, both were about twice as far off as predicting no change. Against internal photoemission, the conduction edges of insulators other than silica lay 0.5 eV too low on silicon, on average, and 0.5 eV too high on germanium. Barriers for holes were 0.7 eV too high on average, and Al₂O₃'s and HfO₂'s on silicon 0.9 to 2.3 eV too high. Nine of the alloy channels weren't compared, SiGe among them. The channel's gap, which the barrier for electrons subtracts, is unchecked, as are the density, the permittivity and the bonds.", "properties": {}}, "caveats": ["By our own rule, a cell is partly crystallised if its cations' strongest Bragg peak is over half a perfect crystal's. Glassy ones have 0.15 to 0.4 of it, and some lie between.", "The hybrid's gaps of these glasses can miss those of real films by about 2 eV either way. Silica's is 9.9 eV against a measured 8.9 (Afanas'ev and Stesmans, 2000)."], "quench_ps": 13.8, "partly_crystallised": false, "density_g_cm3": 6.478, "optical_permittivity_zz": 3.203, "gap_ev": {"r2scan": 4.013, "hse06": 5.139, "dielectric_dependent_pbe0": 6.477, "dielectric_dependent_pbe0_with_vibrations": 6.276}, "cations": {"Al": {"anions_around": 4.409, "median_bond_angstrom": 1.793}, "Lu": {"anions_around": 6.455, "median_bond_angstrom": 2.255}}, "largest_force_left_ev_angstrom": 0.059, "structure_from_learned_potential": {"lattice_angstrom": [[11.206, 0.0, 0.0], [0.0, 11.206, 0.0], [0.0, 0.0, 11.206]], "sites_fractional": [["Lu", 0.2522, 0.2165, 0.2972], ["O", 0.8537, 0.1146, 0.6485], ["O", 0.03, 0.7287, 0.2792], ["Lu", 0.6138, 0.653, 0.2364], ["Al", 0.6845, 0.7929, 0.9577], ["Lu", 0.6117, 0.878, 0.4763], ["O", 0.6613, 0.0769, 0.1224], ["Al", 0.0333, 0.6006, 0.1781], ["Al", 0.0378, 0.6908, 0.4284], ["O", 0.0091, 0.9356, 0.1205], ["Al", 0.8053, 0.3781, 0.7933], ["O", 0.3405, 0.412, 0.3146], ["Lu", 0.9118, 0.6287, 0.9245], ["Al", 0.3068, 0.8973, 0.2068], ["Al", 0.4665, 0.342, 0.3888], ["Al", 0.4642, 0.6422, 0.8506], ["O", 0.1442, 0.0515, 0.9529], ["Lu", 0.3133, 0.1572, 0.9087], ["Al", 0.2922, 0.478, 0.6136], ["O", 0.3731, 0.3569, 0.6761], ["O", 0.9114, 0.6305, 0.4975], ["O", 0.303, 0.6563, 0.8808], ["O", 0.4876, 0.5027, 0.9423], ["Lu", 0.8311, 0.4649, 0.1837], ["O", 0.7629, 0.7886, 0.3634], ["O", 0.2356, 0.0381, 0.2024], ["Al", 0.5514, 0.5676, 0.5675], ["O", 0.8454, 0.8115, 0.9172], ["O", 0.1435, 0.5769, 0.4343], ["O", 0.6887, 0.8207, 0.1259], ["O", 0.1898, 0.6031, 0.1375], ["O", 0.7164, 0.3309, 0.674], ["O", 0.3799, 0.6035, 0.5529], ["Lu", 0.5275, 0.3565, 0.7862], ["Lu", 0.2969, 0.6049, 0.3144], ["Lu", 0.6172, 0.117, 0.9461], ["O", 0.7017, 0.3823, 0.9081], ["O", 0.7151, 0.6371, 0.9207], ["O", 0.2302, 0.7791, 0.6646], ["O", 0.5508, 0.4312, 0.4862], ["Al", 0.7586, 0.654, 0.445], ["O", 0.937, 0.3081, 0.8293], ["O", 0.0929, 0.2065, 0.6531], ["O", 0.6117, 0.9891, 0.3327], ["Lu", 0.8818, 0.8316, 0.216], ["Lu", 0.0558, 0.3892, 0.6947], ["O", 0.4774, 0.255, 0.9522], ["O", 0.283, 0.8106, 0.3325], ["Lu", 0.7517, 0.3933, 0.4928], ["O", 0.6534, 0.5027, 0.123], ["Al", 0.6411, 0.5117, 0.9699], ["O", 0.1679, 0.283, 0.8671], ["O", 0.1873, 0.5285, 0.7198], ["Al", 0.8614, 0.6328, 0.6518], ["O", 0.0037, 0.4802, 0.2787], ["O", 0.282, 0.8283, 0.0625], ["Lu", 0.4925, 0.9722, 0.7369], ["O", 0.3395, 0.0895, 0.7298], ["O", 0.4596, 0.9056, 0.1621], ["O", 0.878, 0.5158, 0.7591], ["O", 0.0731, 0.2698, 0.3538], ["O", 0.5835, 0.6836, 0.45], ["O", 0.012, 0.6877, 0.7185], ["Al", 0.9906, 0.8246, 0.6439], ["O", 0.6461, 0.9289, 0.8734], ["O", 0.5473, 0.2997, 0.2584], ["O", 0.9488, 0.374, 0.5229], ["O", 0.7444, 0.5374, 0.3388], ["O", 0.4705, 0.7722, 0.7477], ["Al", 0.3789, 0.7481, 0.6264], ["Lu", 0.0055, 0.9038, 0.9328], ["Al", 0.1687, 0.6754, 0.7732], ["Lu", 0.2311, 0.9049, 0.4923], ["O", 0.9006, 0.0885, 0.3388], ["O", 0.6927, 0.2126, 0.4785], ["Al", 0.0698, 0.4241, 0.4207], ["Lu", 0.7972, 0.9552, 0.7555], ["O", 0.1906, 0.3842, 0.5322], ["Al", 0.9567, 0.2097, 0.2592], ["O", 0.4389, 0.0044, 0.9346], ["Al", 0.6082, 0.9463, 0.1846], ["O", 0.1786, 0.0791, 0.4675], ["O", 0.8741, 0.0528, 0.9031], ["O", 0.5203, 0.7478, 0.9696], ["Al", 0.4291, 0.8678, 0.0086], ["Lu", 0.9895, 0.1461, 0.5062], ["O", 0.0945, 0.7204, 0.9255], ["Al", 0.1094, 0.0529, 0.107], ["O", 0.5261, 0.5491, 0.7264], ["O", 0.9902, 0.489, 0.0419], ["Lu", 0.4457, 0.4018, 0.1253], ["O", 0.4451, 0.5949, 0.2013], ["O", 0.2786, 0.2955, 0.1117], ["O", 0.8255, 0.2913, 0.2425], ["O", 0.0423, 0.1943, 0.129], ["Lu", 0.6866, 0.1672, 0.2954], ["O", 0.0534, 0.831, 0.5016], ["O", 0.7213, 0.5747, 0.5836], ["O", 0.5982, 0.1584, 0.7582], ["Al", 0.6997, 0.1625, 0.6293], ["Lu", 0.017, 0.1402, 0.8132], ["Al", 0.2248, 0.6915, 0.0121], ["O", 0.4217, 0.8796, 0.5464], ["O", 0.6503, 0.9931, 0.6186], ["O", 0.8303, 0.794, 0.6451], ["Lu", 0.2785, 0.2055, 0.5937], ["O", 0.3866, 0.2142, 0.4338], ["O", 0.8872, 0.6603, 0.1251], ["O", 0.011, 0.9446, 0.7378], ["Lu", 0.1146, 0.3453, 0.0302]]}, "structure_after_r2scan": {"lattice_angstrom": [[11.22, -0.003, 0.155], [-0.003, 11.204, -0.057], [0.155, -0.057, 11.214]], "sites_fractional": [["Lu", 0.255, 0.212, 0.3043], ["O", 0.8501, 0.1131, 0.6401], ["O", 0.0293, 0.7264, 0.2708], ["Lu", 0.6154, 0.6484, 0.2364], ["Al", 0.6829, 0.7937, 0.9599], ["Lu", 0.6151, 0.8782, 0.4768], ["O", 0.6628, 0.0726, 0.1228], ["Al", 0.0317, 0.5963, 0.1724], ["Al", 0.0387, 0.6981, 0.4215], ["O", 0.0023, 0.9385, 0.1204], ["Al", 0.8007, 0.3805, 0.7848], ["O", 0.3436, 0.4091, 0.3112], ["Lu", 0.9108, 0.6289, 0.921], ["Al", 0.2988, 0.8962, 0.2054], ["Al", 0.4685, 0.3418, 0.3871], ["Al", 0.4672, 0.6434, 0.8492], ["O", 0.1432, 0.0518, 0.9592], ["Lu", 0.3112, 0.1597, 0.9198], ["Al", 0.2932, 0.4781, 0.6161], ["O", 0.3733, 0.3587, 0.6774], ["O", 0.9118, 0.644, 0.4938], ["O", 0.3047, 0.6566, 0.8739], ["O", 0.4875, 0.5039, 0.9424], ["Lu", 0.8312, 0.4578, 0.1774], ["O", 0.7676, 0.794, 0.3653], ["O", 0.226, 0.036, 0.2059], ["Al", 0.5544, 0.5664, 0.5659], ["O", 0.8457, 0.8131, 0.932], ["O", 0.1406, 0.5804, 0.4272], ["O", 0.6808, 0.8166, 0.1297], ["O", 0.1894, 0.5927, 0.1261], ["O", 0.714, 0.3322, 0.6669], ["O", 0.3832, 0.6022, 0.5589], ["Lu", 0.5268, 0.357, 0.7857], ["Lu", 0.2929, 0.6004, 0.3024], ["Lu", 0.6161, 0.1183, 0.9489], ["O", 0.6993, 0.3823, 0.9037], ["O", 0.7142, 0.6382, 0.9222], ["O", 0.2318, 0.7789, 0.6642], ["O", 0.5535, 0.4332, 0.4789], ["Al", 0.7616, 0.656, 0.4407], ["O", 0.9313, 0.31, 0.814], ["O", 0.0909, 0.2096, 0.6487], ["O", 0.6057, 0.987, 0.3334], ["Lu", 0.8761, 0.8266, 0.2078], ["Lu", 0.0466, 0.3964, 0.6827], ["O", 0.478, 0.2577, 0.9584], ["O", 0.281, 0.8052, 0.3291], ["Lu", 0.7542, 0.3897, 0.4803], ["O", 0.6547, 0.4944, 0.1208], ["Al", 0.6403, 0.5119, 0.9688], ["O", 0.1634, 0.2811, 0.8856], ["O", 0.1837, 0.5273, 0.7207], ["Al", 0.8586, 0.6337, 0.6474], ["O", 0.0173, 0.4665, 0.2654], ["O", 0.2798, 0.8246, 0.0622], ["Lu", 0.4913, 0.9745, 0.7384], ["O", 0.3415, 0.0974, 0.7367], ["O", 0.4521, 0.9125, 0.1607], ["O", 0.8728, 0.52, 0.7561], ["O", 0.0758, 0.2639, 0.3687], ["O", 0.5872, 0.6833, 0.4487], ["O", 0.0124, 0.6886, 0.7184], ["Al", 0.9916, 0.8238, 0.6446], ["O", 0.6475, 0.9296, 0.8761], ["O", 0.5506, 0.2948, 0.2563], ["O", 0.947, 0.4009, 0.5207], ["O", 0.7518, 0.5403, 0.3326], ["O", 0.4734, 0.7744, 0.7481], ["Al", 0.3822, 0.747, 0.63], ["Lu", 0.0051, 0.9081, 0.9311], ["Al", 0.1677, 0.6755, 0.771], ["Lu", 0.2398, 0.8978, 0.4936], ["O", 0.902, 0.089, 0.3461], ["O", 0.679, 0.2101, 0.4785], ["Al", 0.0731, 0.4267, 0.4189], ["Lu", 0.7976, 0.9608, 0.7543], ["O", 0.1946, 0.3881, 0.5295], ["Al", 0.9574, 0.2162, 0.2765], ["O", 0.437, 0.0055, 0.9361], ["Al", 0.6013, 0.9452, 0.1853], ["O", 0.1915, 0.0724, 0.4708], ["O", 0.8773, 0.057, 0.9004], ["O", 0.5188, 0.7494, 0.9689], ["Al", 0.4268, 0.8687, 0.0084], ["Lu", 1.0, 0.1121, 0.5113], ["O", 0.0943, 0.7207, 0.9241], ["Al", 0.1017, 0.0566, 0.1125], ["O", 0.5316, 0.5487, 0.726], ["O", 0.9851, 0.4869, 0.0342], ["Lu", 0.4505, 0.3933, 0.1237], ["O", 0.4487, 0.5917, 0.1988], ["O", 0.2831, 0.2839, 0.1168], ["O", 0.825, 0.3002, 0.277], ["O", 0.0364, 0.2, 0.1388], ["Lu", 0.6862, 0.1624, 0.2982], ["O", 0.0556, 0.8369, 0.5002], ["O", 0.7236, 0.5739, 0.5771], ["O", 0.601, 0.1591, 0.7615], ["Al", 0.6979, 0.1634, 0.6268], ["Lu", 0.0228, 0.1505, 0.8185], ["Al", 0.2246, 0.6894, 0.0059], ["O", 0.425, 0.8778, 0.5486], ["O", 0.6495, 0.9934, 0.6198], ["O", 0.831, 0.7956, 0.6532], ["Lu", 0.2802, 0.2067, 0.5982], ["O", 0.3889, 0.2153, 0.4357], ["O", 0.8824, 0.6521, 0.1274], ["O", 0.0129, 0.9498, 0.732], ["Lu", 0.1206, 0.3533, 0.0494]]}, "run_times": ["r²SCAN and HSE06 on the channel's crystal in our DFT code (8 atoms): 64 s on 16 vCPUs (AMD EPYC).", "melt, quench and vibrations of the glass with PET-MAD, 6 runs (110 atoms): 2,992 to 3,443 s each on 4 vCPUs (AMD EPYC).", "r²SCAN relaxation of the glass in our DFT code, 6 runs (110 atoms): 153 to 963 s each on 16 vCPUs (AMD EPYC, Intel Xeon).", "levels of the glass in our DFT code, once with HSE06 and twice with dielectric-dependent PBE0, 6 runs (110 atoms): 305 to 1,086 s each on 16 vCPUs (AMD EPYC, Intel Xeon).", "melt and quench of the insulator on the channel with PET-MAD, 10 runs (265 atoms): 640 to 1,580 s each on 16 vCPUs (AMD EPYC, Intel Xeon).", "r²SCAN relaxation of the stack in our DFT code, 10 runs (265 atoms): 433 to 1,292 s each on 16 vCPUs (AMD EPYC, Intel Xeon)."]}